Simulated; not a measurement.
{"formula": "Rb2NiCrS4", "space_group": "Fddd", "property": "refractive index and optical absorption", "method": {"name": "r²SCAN+rVV10 by independent particles, moved to HSE06's gap, without excitons, local fields, phonons or spin–orbit coupling", "program": "dft", "known_error": "We have no test on magnets, and in our tests on 54 other crystals with direct gaps over 1.2 eV, it missed the refractive index measured below the gap by 3% on average."}, "notes": ["HSE06 can open a false gap in a magnetic chalcogenide, pnictide or intermetallic compound of V, Cr, Fe, Co or Ni that is really a metal, or make a real gap far too wide: in one of our tests three times the measured one.", "The onsets share the error of HSE06's gap. In our tests on 44 magnetic insulators of 3d metals, HSE06 missed the measured gap, mostly an edge of absorption, by 0.7 eV on average, and was usually too wide.", "Coordinates of k are in the reciprocal axes of the conventional cell.", "The remaining notes are on the crystal's structure and ground state.", "r²SCAN's large moments can open a gap in a chalcogenide or pnictide of Fe, Co or Ni that is really a metal, as FeSe is, though a real gap may also be over twice as wide.", "r²SCAN+rVV10 can choose the wrong magnetic order, or give one to a crystal that really has none."], "caution": "Some of these results are doubtful; see the notes after them.", "values": {"refractive_index_at_long_wavelengths": 2.62, "electronic_permittivity": 6.85, "refractive_index_at_589_nm": 2.89, "refractive_index_at_589_nm_by_polarisation": {"along a": 3.8, "along b": 2.28, "along c": 2.33}, "birefringence_at_long_wavelengths": 0.769, "birefringence_at_589_nm": 1.52, "abbe_number": null, "onset_of_direct_absorption_at_1_per_μm_eV": 1.27, "onset_above_band_gap_eV": 0.26, "onset_of_direct_absorption_at_10_per_μm_eV": 1.9, "direct_absorption_at_589_nm_per_μm": 11, "efficiency_of_an_ideal_solar_cell_0.5_μm_thick_by_direct_absorption_percent": 24.7}, "structure": {"origin_choice": 2, "cell": {"a": 5.204, "b": 13.189, "c": 22.991}, "sites": [["Rb", "16g", 0.125, 0.125, 0.4466], ["Ni", "8a", 0.125, 0.125, 0.125], ["Cr", "8b", 0.125, 0.125, 0.625], ["S", "32h", 0.1137, 0.2822, 0.9279]], "relaxed_in": "r²SCAN+rVV10", "starting_structure": "a calculated one from the Alexandria database"}, "ground_state": {"method": "r²SCAN+rVV10", "program": "dft", "energy_above_hull_meV_per_atom": 52, "magnetic_order": "ferrimagnetic"}, "notes_on_the_results": {"notes": ["Every transition is moved up by 0.87 eV, which makes the least direct gap 1.21 eV, as in HSE06. The band gap in HSE06 is 1.01 eV, and without phonons nothing is absorbed between the two.", "The transition across r²SCAN+rVV10's least direct gap, at a point near k = (0.45, 0, 0), is weak: its Kane energy 2|p|²/m is 0.01 eV, as a mean over polarisations (0.00 along a, 0.00 along b and 0.03 along c). The first transition at that point whose mean Kane energy is 1 eV or more lies 2.76 eV higher.", "Some polarisation reaches 1 per μm at 1.22 eV, and at 1.36 eV all of them do, a spread of 0.14 eV. By axis, it is first reached at 1.36 eV along a, 1.28 eV along b and 1.22 eV along c.", "Up to 8 eV, the mean ε₂, smoothed by 0.1 eV, has peaks of 7.4 at 2.9 eV, 5.4 at 3.4 eV, 4.2 at 4.0 eV and 6.5 at 5.9 eV.", "Light of 589 nm lies above the direct gap, so the index there is the real part of a complex one, which we haven't tested and which can change fast with the wavelength. The mean index doesn't rise from 656 nm to 486, where it is 3.12 and 2.78, so it has no Abbe number.", "Sunlight (AM1.5G) offers 47.6 mA/cm² above the band gap of 1.01 eV, of which a film 500 nm thick on a mirror, with no reflection at its front, absorbs 37.5 by direct transitions. With only the radiative loss of a perfect absorber with that gap, a film's efficiency would be 24.7%. That is as uncertain as the absorption near the edge.", "The shift exceeds the gap that it corrects, so the strength of the absorption near the edge is uncertain. Where that absorption is strong, the index is uncertain too, even at long wavelengths. In a magnet one shift for all transitions is crude, and those within an ion's own shell, which colour many such crystals, are missing."]}, "run_times": {"this_property": ["HSE06 single point with band energies, 2 runs (16 atoms, 24 k-points, bands at 4 k-points, spin-polarised): 1.7 to 1.8 min each on 16 vCPUs (Intel Xeon).", "PBEsol+U single point, 7 runs (16 atoms, 12 k-points, spin-polarised): 30 to 85 s each on 4 vCPUs (Intel Xeon), summing to 7.5 min.", "PBEsol+U search for the lowest filling of the orbitals (16 atoms, 12 k-points, spin-polarised, light settings): 6.2 min on 4 vCPUs (Intel Xeon).", "PBEsol+U single point (16 atoms, 12 k-points, spin-polarised): 22 s on 4 vCPUs (Intel Xeon).", "r²SCAN+rVV10 single point with independent-particle optics (16 atoms, 160 k-points, 80-point k-mesh for the optics, 167 bands, k·p interpolation between the k-points, spin-polarised): 2.4 min on 16 vCPUs (Intel Xeon).", "r²SCAN+rVV10 single point with independent-particle optics (16 atoms, 160 k-points, 1 k-point for the optics, 41 empty bands, spin-polarised): 1.9 min on 16 vCPUs (Intel Xeon).", "Together these used 3.0 vCPU-hours."]}}